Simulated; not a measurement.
{"formula": "Sr2MgGa3Al4", "space_group": "P-4m2", "property": "relaxed structure and formation energy", "method": {"name": "r²SCAN", "program": "dft", "known_error": "On alloys and other crystals with few anions or none in our tests, it missed measured formation enthalpies by 0.05 eV per atom and volumes by 1.5% on average. Its competing phases and elements may have used any of our builds. Put on one zero, their energies agreed within 0.13 meV per atom in nine of ten, but about one magnetic run in fifty ended in another state."}, "notes": ["A learned potential took the relaxation's first steps, and DFT finished it. No distortion of lower symmetry was looked for, except any that an order of spins or orbitals brings, so the crystal may be unstable against one.", "The hull is built from a list of measured and predicted phases of these elements, in the same method. Most of those were relaxed by a learned potential and then loosely by DFT, which in a few left the potential's cell as it was.", "The states at the Fermi level are averaged over about 0.1 eV.", "A label such as Ga1 counts that element's sites, in the structure's order.", "Our list of phases has no other structure of this formula, so none was compared."], "structure": {"cell": {"a": 4.404, "c": 11.295}, "sites": [["Sr", "2g", 0, 0.5, 0.2577], ["Mg", "1a", 0, 0, 0], ["Ga", "1b", 0.5, 0.5, 0], ["Ga", "2g", 0, 0.5, 0.6312], ["Al", "1c", 0.5, 0.5, 0.5], ["Al", "1d", 0, 0, 0.5], ["Al", "2g", 0, 0.5, 0.8581]], "relaxed_in": "r²SCAN", "before_relaxation": {"source": "a calculated one from the Alexandria database", "space_group": "P-4m2", "cell": {"a": 4.426, "c": 11.391}, "sites": [["Sr", "2g", 0, 0.5, 0.2562], ["Mg", "1a", 0, 0, 0], ["Ga", "1b", 0.5, 0.5, 0], ["Ga", "2g", 0, 0.5, 0.6316], ["Al", "1c", 0.5, 0.5, 0.5], ["Al", "1d", 0, 0, 0.5], ["Al", "2g", 0, 0.5, 0.8585]]}}, "values": {"formation_energy_eV_per_atom": -0.354, "energy_above_hull_meV_per_atom": 42, "cohesive_energy_eV_per_atom": 3.17, "band_gap_eV": 0.0, "states_at_fermi_level_per_eV_per_atom": 0.21, "unenhanced_sommerfeld_coefficient_mJ_per_K2_per_mol_of_atoms": 0.5, "density_g_per_cm3": 3.92, "volume_Å3_per_atom": 21.91, "magnetic_order": "none", "dimensions_of_bonding": 3, "is_polar": false, "nearest_neighbours_Å": {"Ga–Al": 2.56, "Mg–Al": 2.72, "Sr–Ga": 3.36}, "neighbours": {"Sr": "6 Ga (4 at 3.36 and 2 at 3.65 Å), 8 Al (4 at 3.38 and 4 at 3.51 Å) and 2 Mg at 3.65 Å", "Mg": "4 Al at 2.72 Å, 4 Ga at 3.11 Å and 4 Sr at 3.65 Å [distorted cuboctahedron]", "Ga1": "4 Al at 2.72 Å, 4 Mg at 3.11 Å and 4 Sr at 3.65 Å [distorted cuboctahedron]", "Ga2": "5 Al (1 at 2.56 and 4 at 2.65 Å) and 4 Sr at 3.36 Å", "Al1 and Al2": "4 Ga at 2.65 Å, 4 Al at 3.11 Å and 4 Sr at 3.51 Å [distorted cuboctahedron]", "Al3": "3 Ga (1 at 2.56 and 2 at 2.72 Å), 2 Mg at 2.72 Å and 4 Sr at 3.38 Å"}, "lowest_mixture_of_other_formulas": [{"formula": "SrGaAl3", "space_group": "I4mm", "share_of_atoms": 0.5, "formation_energy_eV_per_atom": -0.352, "structure_is_from": "Alexandria"}, {"formula": "SrMgGa2Al", "space_group": "I-4m2", "share_of_atoms": 0.5, "formation_energy_eV_per_atom": -0.439, "structure_is_from": "OQMD"}], "energy_above_that_mixture_meV_per_atom": 42}, "notes_on_the_results": {"notes": ["The formation energy is relative to fcc Sr (ferromagnetic in r²SCAN, unlike the real metal; the moments lower that metal by about 8 meV per Sr atom), hcp Mg, α-Ga and fcc Al.", "No moments survive from a start with parallel spins."]}, "run_times": {"relaxation_and_ground_state": ["The learned potential PET-MAD, first guess at the structure, which DFT may not use (10 atoms): 11 s on 4 vCPUs (Intel Xeon).", "r²SCAN single point, 4 runs (10 atoms): from 8 s (144 k-points, light settings) to 17 s (144 k-points, spin-polarised, light settings) on 4 vCPUs (AMD EPYC), summing to 56 s.", "r²SCAN relaxation (10 atoms, 196 k-points, 5 steps): 10 s on 16 vCPUs (AMD EPYC).", "r²SCAN single point with band energies (10 atoms, 196 k-points, bands at 121 k-points): 9 s on 16 vCPUs (AMD EPYC).", "Together these used 9.5 vCPU-minutes."]}}